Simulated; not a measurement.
{"formula": "InTi4N3", "space_group": "P6_3/mmc", "property": "orbital make-up of the electronic states", "method": {"name": "r²SCAN, with Löwdin's projections of the states", "program": "our DFT code", "known_error": "In our tests on 61 crystals, our DFT code and VASP agreed within 0.05 eV on a centre and 1 point on a share nine times in ten, but another choice of orbitals often changes a share by 10 to 60% of itself, and typically moves a centre by 0.1 eV, or by 0.3 for an early metal's d and 0.7 for a metal's p."}, "notes": ["Our DFT code projects the states on free atoms' orbitals, made orthogonal by Löwdin's method, and our own script averages over energy, so counts and shares are approximate.", "A shell's centre is the mean energy of the middle 80% of its filled states, over all its element's atoms, and its marks are the means around their 10% and 90% points. Its count includes its share of the bonds, so a formally empty shell has one too.", "What a shell has below the lowest energy that is counted, as in the 2s bands of N, O and F, is left out, so its count can be short.", "Energies are from the Fermi level, and states are counted down to −12 eV, or −17 for In 5s. A shell may have gaps between its marks, so its centre is a mean and needn't be a level. Weight in a distant band can pull a mark far out, and the centre too.", "Densities of states are of both spins, and are converged to about 5%, except beside narrow peaks and in dips. Those at the Fermi level are averaged over about 0.1 eV, so beside a steep edge they take in its tail.", "The rest of the states lies in shells that aren't named, such as most elements' outer s, or in no orbital, as between the atoms. Most metals' empty p shells aren't projected on, so their neighbours' counts and shares take in part of that weight.", "These states are calculated without spin–orbit coupling, which would split In 5p."], "values": {"filled_shells": {"In 5s": {"electrons_per_atom": 1.1, "centre_eV": -6.02, "lower_mark_eV": -9.5, "upper_mark_eV": -2.2}, "In 5p": {"electrons_per_atom": 2.3, "centre_eV": -3.4, "lower_mark_eV": -7.7, "upper_mark_eV": -1.3}, "Ti 3d": {"electrons_per_atom": 2.6, "centre_eV": -3.16, "lower_mark_eV": -6.4, "upper_mark_eV": -0.4}, "N 2p": {"electrons_per_atom": 4.2, "centre_eV": -5.55, "lower_mark_eV": -7.0, "upper_mark_eV": -4.0}}, "states_at_the_fermi_level_per_eV_per_atom": 0.23, "mean_states_per_eV_per_atom_in_ranges_from_the_fermi_level": {"−1.5 to 0 eV": 0.37, "−0.3 to 0 eV": 0.3, "0 to 0.3 eV": 0.28, "0 to 1.5 eV": 0.61}, "shares_at_the_fermi_level_percent": {"Ti 3d": 92, "N 2p": 3, "In 5p": 1, "the rest": 3}, "states_at_the_fermi_level_per_eV_per_atom_of_its_element": {"In 5s": 0.003, "In 5p": 0.027, "Ti 3d": 0.42, "N 2p": 0.02}}, "structure": {"cell": {"a": 3.02, "c": 23.909}, "sites": [["In", "2c", "1/3", "2/3", 0.25], ["Ti", "4e", 0, 0, 0.1492], ["Ti", "4f", "1/3", "2/3", 0.0523], ["N", "2a", 0, 0, 0], ["N", "4f", "1/3", "2/3", 0.6026]], "relaxed_in": "r²SCAN", "starting_structure": "a calculated one, made by putting other elements into a structure from the Materials Project or the Crystallography Open Database and relaxing it with the learned potential PET-OMat"}, "ground_state": {"method": "r²SCAN", "program": "our DFT code", "energy_above_hull_meV_per_atom": 0, "magnetic_order": "none"}, "notes_on_the_results": {"notes": ["Within 1.5 eV of the Fermi level the density of states, per eV and atom and averaged over about 0.1 eV, is highest (1.16) at the upper end of that range. Within 1.5 eV of the Fermi level it is lowest (0.21) at +0.05 eV."]}, "run_times": {"this_property": ["Our DFT code, r²SCAN single point with density of states (16 atoms, 507 k-points, 1,875-point k-mesh for the density of states): 14 s on 16 vCPUs (AMD EPYC)."]}}